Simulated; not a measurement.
{"formula": "Sc2FeSn6", "space_group": "Cmmm", "property": "electric field gradients and quadrupole couplings", "method": {"name": "r²SCAN", "program": "dft", "known_error": "In our tests on 74 crystals, none a known magnet or with a U, 83 quadrupole couplings lay typically 10% from the measured ones, but small ones can be far off, and in four salts with nearly degenerate d orbitals Fe's Mössbauer splittings were mostly 1.6 to 3 times too large."}, "notes": ["The gradients are for atoms at rest. Vzz is the tensor's principal value of largest size. A coupling is the size of eQVzz/h, for the isotope's tabulated quadrupole moment Q (Stone, IAEA, INDC(NDS)-0833, 2021). A site's number counts its element's sites in the structure's order.", "Spin–orbit coupling is left out, which can move the gradients at and beside Sn. In our tests it moved some heavy elements' by next to nothing, and Bi's in Bi₂Se₃ by over half.", "The gradients are those of the magnetic state, whose order, uneven filling of the orbitals or slight distortion can give a site a gradient or an asymmetry that the structure's symmetry forbids. Where it makes a site's atoms differ, the largest is given. An NQR line leaves out the hyperfine field of that order, which would split it.", "The remaining notes are on the crystal's structure and ground state.", "r²SCAN puts the magnetic metals Cr, Fe and Co too low in energy beside many of their compounds, so one that has been made can seem unstable, most of all where that element is among its competing phases. r²SCAN puts grey tin, the reference for Sn, about 0.1 eV per atom too far below white tin, the metal (against the real difference in Mehl et al., arXiv:2010.07168). So a metal's formation energy can be about 0.1 eV too high for each Sn atom, as our fit to measured intermetallics also finds, with a wide scatter. That changes its energy above the hull only where elemental Sn is a competing phase.", "r²SCAN can give a metal moments that are too large, or that the real one lacks, and can choose the wrong order."], "caution": "Some of these results are doubtful; see the notes after them.", "values": {"sites": {"Sc": {"Vzz_1e21_V_per_m2": -0.34, "asymmetry": 0.61, "Vzz_axis": "along b", "isotope": "45Sc", "quadrupole_coupling_size_MHz": 1.8, "highest_NQR_line_MHz": 0.37}, "Fe": {"Vzz_1e21_V_per_m2": -1.69, "asymmetry": 0.12}, "Sn1": {"Vzz_1e21_V_per_m2": -6.25, "asymmetry": 0.87}, "Sn2": {"Vzz_1e21_V_per_m2": -6.75, "asymmetry": 0.95}, "Sn3": {"Vzz_1e21_V_per_m2": 15.1, "asymmetry": 0.76}}}, "structure": {"cell": {"a": 4.285, "b": 22.425, "c": 4.3}, "sites": [["Sc", "4i", 0, 0.1798, 0], ["Fe", "2c", 0.5, 0, 0.5], ["Sn", "4i", 0, 0.4253, 0], ["Sn", "4j", 0, 0.0752, 0.5], ["Sn", "4j", 0, 0.2945, 0.5]], "relaxed_in": "r²SCAN", "starting_structure": "a guess, made by putting other elements into a structure that a learned potential had relaxed, and scaling its cell"}, "ground_state": {"method": "r²SCAN", "program": "dft", "energy_above_hull_meV_per_atom": 68, "magnetic_order": "antiferromagnetic"}, "notes_on_the_results": {"notes": ["At Fe, Sn1, Sn2 and Sn3, a coarser mesh of k-points may change the gradient by up to a quarter, or by 0.04 × 10²¹ V/m² where it is small.", "Where the asymmetry is near 1, Vzz's sign and axis say little."]}, "run_times": {"this_property": ["r²SCAN single point with electric field gradients, 2 runs (18 atoms, spin-polarised): 2.4 min (240 k-points) and 2.7 min (484 k-points) on 16 vCPUs."]}}